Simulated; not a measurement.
{"material": "amorphous Y₀.₆In₀.₄O₁.₅ on 4H-SiC", "family": "amorphous insulators on GaN and silicon carbide", "design": {"channel": "4H-SiC", "host": "Y", "guest": "In", "share": 0.4, "nitrogen": 0}, "what": "one cell of amorphous Y₀.₆In₀.₄O₁.₅", "formula": "In17Y25O63", "method": "Quenched from the melt with the learned potential PET-MAD, which also gave the vibrations, and relaxed with its cell in r²SCAN (our DFT code). The gap with vibrations is from one snapshot, so its difference from the gap at rest is noisy. A gap is at Γ. It passes over one filled level for every 20 anions, and up to as many empty ones that are spread over fewer than ten atoms. The optical permittivity is from r²SCAN in VASP.", "check_against_measurements": {"summary": "Barriers for holes were compared with 18 photoemission values from three groups, mostly of simple oxides on GaN. A change of insulator within one group's values was 0.63 eV off, against 1.03 eV for predicting no change, but among the metal oxides alone it was hardly better than predicting no change. Barriers for electrons failed the same check (1.6 eV off, no better than no change), and oxynitrides, the interface's own dipole and the other properties are unchecked.", "properties": {"barrier for holes": {"bar": "missed, with an error in a change of 0.63 eV, where 0.5 was allowed and predicting no change gives 1.03", "least_change_taken_as_resolved": "0.65 eV"}}, "failed": {"barrier for electrons": "an error in a change of 1.63 eV, against a bar of 0.50 and 1.60 for predicting no change"}}, "known_limit": "Against 12 measured cases on GaN and SiC, ten of this method's conduction edges were within about 0.8 eV, as often high as low. MgO's was about 3 eV too low, and that of an oxide of Al and Ti 1.5 eV too high. So a change in the barrier for electrons between insulators was no better than predicting none.", "caveats": ["By our own rule, a cell is partly crystallised if its cations' strongest Bragg peak is over half a perfect crystal's. Glassy ones have 0.15 to 0.4 of it, and some lie between.", "The hybrid's gaps of these glasses can miss those of real films by about 2 eV either way. Silica's is 9.9 eV against a measured 8.9 (Afanas'ev and Stesmans, 2000), and MgO's barriers on GaN are 2.3 eV for holes and 0.1 for electrons, against a measured 1.2 and 2.8 (Supardan and colleagues, 2019)."], "quench_ps": 13.8, "partly_crystallised": false, "density_g_cm3": 5.564, "optical_permittivity_zz": 3.917, "gap_ev": {"r2scan": 2.777, "hse06": 3.743, "dielectric_dependent_pbe0": 4.524, "dielectric_dependent_pbe0_with_vibrations": 4.216}, "cations": {"In": {"anions_around": 5.412, "median_bond_angstrom": 2.157}, "Y": {"anions_around": 6.24, "median_bond_angstrom": 2.299}}, "largest_force_left_ev_angstrom": 0.031, "structure_from_learned_potential": {"lattice_angstrom": [[11.572, 0.0, 0.0], [0.0, 11.572, 0.0], [0.0, 0.0, 11.572]], "sites_fractional": [["O", 0.8449, 0.7694, 0.8324], ["O", 0.7745, 0.9629, 0.1071], ["O", 0.2073, 0.3103, 0.2986], ["O", 0.4012, 0.3234, 0.0064], ["O", 0.6906, 0.2192, 0.0663], ["O", 0.1253, 0.8513, 0.736], ["Y", 0.9487, 0.8196, 0.6773], ["Y", 0.9102, 0.1454, 0.7697], ["Y", 0.9606, 0.1369, 0.4951], ["O", 0.3175, 0.9785, 0.6841], ["Y", 0.3572, 0.3689, 0.1874], ["O", 0.1287, 0.3889, 0.0715], ["O", 0.288, 0.0282, 0.1886], ["Y", 0.182, 0.9463, 0.5562], ["Y", 0.7808, 0.3603, 0.4606], ["O", 0.275, 0.2767, 0.7593], ["In", 0.2595, 0.4232, 0.447], ["Y", 0.7727, 0.6027, 0.9154], ["O", 0.6078, 0.8804, 0.912], ["O", 0.1112, 0.4532, 0.5403], ["In", 0.6042, 0.3102, 0.9128], ["In", 0.2265, 0.3369, 0.9205], ["Y", 0.1425, 0.6015, 0.1101], ["O", 0.9635, 0.5932, 0.028], ["O", 0.8616, 0.5257, 0.5346], ["O", 0.0253, 0.6426, 0.6666], ["In", 0.6758, 0.8148, 0.7531], ["O", 0.9005, 0.0019, 0.6211], ["O", 0.2246, 0.1562, 0.9656], ["O", 0.4904, 0.1653, 0.5962], ["In", 0.7457, 0.9815, 0.5198], ["O", 0.8862, 0.7181, 0.3557], ["O", 0.3246, 0.5339, 0.09], ["O", 0.8551, 0.0135, 0.888], ["Y", 0.1996, 0.8779, 0.0887], ["O", 0.9617, 0.2923, 0.6376], ["In", 0.9678, 0.4725, 0.6861], ["O", 0.0193, 0.8367, 0.1583], ["O", 0.6976, 0.2549, 0.3092], ["In", 0.5344, 0.4961, 0.3852], ["O", 0.1026, 0.0456, 0.4059], ["O", 0.7666, 0.8028, 0.5853], ["O", 0.8613, 0.464, 0.828], ["Y", 0.2006, 0.0134, 0.8198], ["Y", 0.4914, 0.5973, 0.6731], ["In", 0.9736, 0.4194, 0.9632], ["In", 0.4383, 0.8056, 0.8737], ["O", 0.1704, 0.7264, 0.9721], ["O", 0.1182, 0.47, 0.8341], ["O", 0.0422, 0.5411, 0.2785], ["Y", 0.4675, 0.9621, 0.5891], ["O", 0.3372, 0.9768, 0.4424], ["In", 0.6901, 0.3775, 0.165], ["Y", 0.8682, 0.6007, 0.1997], ["O", 0.5656, 0.6276, 0.5004], ["O", 0.2737, 0.2514, 0.5144], ["O", 0.5821, 0.3633, 0.4974], ["O", 0.6257, 0.6403, 0.8045], ["O", 0.7499, 0.1797, 0.5469], ["O", 0.9742, 0.1651, 0.1747], ["O", 0.3347, 0.936, 0.9434], ["O", 0.4821, 0.7069, 0.031], ["Y", 0.6207, 0.826, 0.1022], ["In", 0.562, 0.1982, 0.4199], ["O", 0.3618, 0.6391, 0.818], ["O", 0.9283, 0.2813, 0.3834], ["O", 0.8681, 0.4099, 0.1356], ["O", 0.6445, 0.9841, 0.6765], ["Y", 0.9882, 0.8834, 0.3322], ["O", 0.5284, 0.1457, 0.8741], ["In", 0.6361, 0.1623, 0.6952], ["Y", 0.4029, 0.1045, 0.0224], ["O", 0.0745, 0.968, 0.9668], ["Y", 0.1704, 0.6619, 0.8024], ["O", 0.514, 0.788, 0.2608], ["O", 0.007, 0.248, 0.8986], ["O", 0.6438, 0.466, 0.9972], ["Y", 0.4624, 0.5313, 0.9543], ["Y", 0.0264, 0.3453, 0.2397], ["O", 0.5875, 0.0108, 0.423], ["O", 0.2388, 0.7402, 0.212], ["In", 0.0566, 0.1347, 0.0274], ["O", 0.7693, 0.7128, 0.0791], ["Y", 0.9072, 0.8635, 0.0013], ["O", 0.3571, 0.5206, 0.3302], ["O", 0.5097, 0.4134, 0.7843], ["O", 0.7297, 0.5134, 0.3261], ["O", 0.5295, 0.4417, 0.212], ["O", 0.4927, 0.7988, 0.6941], ["Y", 0.4504, 0.9684, 0.2835], ["In", 0.4149, 0.3201, 0.6532], ["Y", 0.7973, 0.1193, 0.2177], ["In", 0.257, 0.1366, 0.3546], ["O", 0.5358, 0.0045, 0.1149], ["In", 0.1444, 0.2787, 0.6402], ["Y", 0.6862, 0.0582, 0.9565], ["O", 0.7418, 0.2229, 0.8193], ["O", 0.4274, 0.1913, 0.2977], ["O", 0.0986, 0.1005, 0.6653], ["Y", 0.0296, 0.6147, 0.4627], ["In", 0.3975, 0.6636, 0.2033], ["O", 0.067, 0.8047, 0.4884], ["Y", 0.7445, 0.6585, 0.4658], ["O", 0.8538, 0.0136, 0.3733], ["O", 0.3711, 0.4777, 0.5802]]}, "structure_after_r2scan": {"lattice_angstrom": [[12.018, -0.059, -0.094], [-0.059, 11.214, 0.08], [-0.094, 0.08, 11.477]], "sites_fractional": [["O", 0.8451, 0.7784, 0.8345], ["O", 0.7668, 0.96, 0.119], ["O", 0.2089, 0.311, 0.2975], ["O", 0.382, 0.318, 0.0095], ["O", 0.6866, 0.2231, 0.0706], ["O", 0.1351, 0.8484, 0.7243], ["Y", 0.955, 0.8255, 0.6858], ["Y", 0.8905, 0.162, 0.7677], ["Y", 0.9728, 0.131, 0.4991], ["O", 0.3228, 0.9768, 0.6835], ["Y", 0.3611, 0.3648, 0.194], ["O", 0.1168, 0.3944, 0.0713], ["O", 0.2993, 0.0264, 0.1876], ["Y", 0.1918, 0.9395, 0.5501], ["Y", 0.7847, 0.3566, 0.4587], ["O", 0.2645, 0.2546, 0.7701], ["In", 0.2659, 0.427, 0.4481], ["Y", 0.7696, 0.6005, 0.9128], ["O", 0.6135, 0.8736, 0.9125], ["O", 0.1204, 0.454, 0.5376], ["In", 0.6034, 0.3125, 0.9163], ["In", 0.2056, 0.3238, 0.9275], ["Y", 0.1389, 0.6019, 0.11], ["O", 0.9616, 0.6018, 0.0266], ["O", 0.8671, 0.5225, 0.5346], ["O", 0.025, 0.6441, 0.6684], ["In", 0.6793, 0.8158, 0.7492], ["O", 0.8985, 0.0119, 0.6371], ["O", 0.2064, 0.1394, 0.9788], ["O", 0.4888, 0.1719, 0.5954], ["In", 0.7473, 0.9912, 0.5252], ["O", 0.8886, 0.7184, 0.3567], ["O", 0.3172, 0.532, 0.0936], ["O", 0.8623, 0.0418, 0.9201], ["Y", 0.1953, 0.8844, 0.0787], ["O", 0.9692, 0.2915, 0.6362], ["In", 0.9691, 0.472, 0.6931], ["O", 0.0205, 0.8387, 0.1541], ["O", 0.6978, 0.2531, 0.311], ["In", 0.5416, 0.5071, 0.3788], ["O", 0.1069, 0.0444, 0.3985], ["O", 0.7764, 0.8088, 0.5861], ["O", 0.8604, 0.4592, 0.8301], ["Y", 0.2004, 0.0198, 0.8101], ["Y", 0.498, 0.5943, 0.6713], ["In", 0.968, 0.4207, 0.969], ["In", 0.4405, 0.8104, 0.8727], ["O", 0.177, 0.7215, 0.9673], ["O", 0.1184, 0.4668, 0.8264], ["O", 0.0401, 0.5384, 0.2784], ["Y", 0.4682, 0.9642, 0.5902], ["O", 0.3437, 0.9737, 0.4398], ["In", 0.6891, 0.3852, 0.1678], ["Y", 0.8726, 0.6009, 0.2002], ["O", 0.5756, 0.6352, 0.5], ["O", 0.2753, 0.2503, 0.5185], ["O", 0.5956, 0.3724, 0.4923], ["O", 0.6481, 0.6319, 0.7777], ["O", 0.7553, 0.1872, 0.5629], ["O", 0.9749, 0.1555, 0.168], ["O", 0.3316, 0.9357, 0.9377], ["O", 0.4793, 0.7046, 0.0304], ["Y", 0.6196, 0.8185, 0.1062], ["In", 0.5601, 0.2067, 0.4178], ["O", 0.3679, 0.6366, 0.8167], ["O", 0.9242, 0.2716, 0.3772], ["O", 0.8667, 0.4053, 0.1364], ["O", 0.6457, 0.9898, 0.6784], ["Y", 0.9895, 0.8864, 0.3292], ["O", 0.526, 0.1464, 0.8769], ["In", 0.6296, 0.1736, 0.6943], ["Y", 0.3952, 0.1042, 0.0195], ["O", 0.0675, 0.9482, 0.9418], ["Y", 0.18, 0.6613, 0.7961], ["O", 0.5117, 0.7841, 0.2618], ["O", 0.0105, 0.2524, 0.8895], ["O", 0.6373, 0.4735, 0.9965], ["Y", 0.4485, 0.5234, 0.9598], ["Y", 0.0306, 0.3367, 0.2398], ["O", 0.5897, 0.0165, 0.4259], ["O", 0.2354, 0.7451, 0.2078], ["In", 0.0265, 0.1127, 0.0081], ["O", 0.7676, 0.71, 0.0781], ["Y", 0.8991, 0.8595, 0.0074], ["O", 0.3662, 0.5228, 0.3329], ["O", 0.5022, 0.4095, 0.7898], ["O", 0.7322, 0.5179, 0.3195], ["O", 0.5291, 0.443, 0.2078], ["O", 0.4982, 0.7988, 0.6961], ["Y", 0.456, 0.9703, 0.2823], ["In", 0.3993, 0.3108, 0.6685], ["Y", 0.8041, 0.1242, 0.223], ["In", 0.2608, 0.1327, 0.3523], ["O", 0.5325, 0.002, 0.1083], ["In", 0.1459, 0.2822, 0.6391], ["Y", 0.6798, 0.0586, 0.9656], ["O", 0.7317, 0.2276, 0.824], ["O", 0.4266, 0.1961, 0.3003], ["O", 0.1086, 0.0948, 0.6449], ["Y", 0.028, 0.6129, 0.4629], ["In", 0.3886, 0.6693, 0.1999], ["O", 0.0683, 0.8048, 0.484], ["Y", 0.7515, 0.6598, 0.4699], ["O", 0.8583, 0.0132, 0.3823], ["O", 0.3729, 0.4749, 0.5866]]}, "run_times": ["r²SCAN and HSE06 on the channel's crystal in our DFT code (8 atoms): 8 s on 16 vCPUs (Intel Xeon).", "melt, quench and vibrations of the glass with PET-MAD, 6 runs (105 atoms): 2,393 to 2,905 s each on 4 vCPUs (AMD EPYC).", "r²SCAN relaxation of the glass in our DFT code, 6 runs (105 atoms): 129 to 949 s each on 16 vCPUs (AMD EPYC, Intel Xeon).", "levels of the glass in our DFT code, once with HSE06 and twice with dielectric-dependent PBE0, 6 runs (105 atoms): 216 to 539 s each on 16 vCPUs (AMD EPYC, Intel Xeon).", "melt and quench of the insulator on the channel with PET-MAD, 10 runs (280 atoms): 913 to 1,660 s each on 16 vCPUs (AMD EPYC, Intel Xeon).", "r²SCAN relaxation of the stack in our DFT code, 10 runs (376 atoms): 301 to 794 s each on 16 vCPUs (Intel Xeon)."]}